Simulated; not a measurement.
{"formula": "Cs2Pa3OsO12", "space_group": "R-3m", "property": "orbital make-up of the electronic states", "method": {"name": "r²SCAN, with Löwdin's projections of the states", "program": "our DFT code", "known_error": "In our tests on 61 crystals, our DFT code and VASP agreed within 0.05 eV on a centre and 1 point on a share nine times in ten, but another choice of orbitals often changes a share by 10 to 60% of itself, and typically moves a centre by 0.1 eV, or by 0.3 for an early metal's d and 0.7 for a metal's p."}, "notes": ["Our DFT code projects the states on free atoms' orbitals, made orthogonal by Löwdin's method, and our own script averages over energy, so counts and shares are approximate.", "A shell's centre is the mean energy of the middle 80% of its filled states, over all its element's atoms, and its marks are the means around their 10% and 90% points. Its count includes its share of the bonds, so a formally empty shell has one too.", "What a shell has below the lowest energy that is counted, as in the 2s bands of N, O and F, is left out, so its count can be short.", "Energies are from the Fermi level, and states are counted down to −12 eV, or −17 for Cs 5p. A shell may have gaps between its marks, so its centre is a mean and needn't be a level. Weight in a distant band can pull a mark far out, and the centre too.", "In reality the 5f states of Pa are much changed by spin–orbit coupling and by correlation, which are left out, so their figures are only a rough guide.", "Densities of states are of both spins, and are converged to about 5%, except beside narrow peaks and in dips. Those at the Fermi level are averaged over about 0.1 eV, so beside a steep edge they take in its tail.", "The empty d shell of Cs isn't projected on, though those of Ca, Sr and Ba are. So the other atoms' figures take in part of that weight, and can read up to about a fifth higher than they would beside one of those three.", "The rest of the states lies in shells that aren't named, such as most elements' outer s, or in no orbital, as between the atoms. Most metals' empty p shells aren't projected on, so their neighbours' counts and shares take in part of that weight.", "The d shell of Pa is wide enough to take in part of the neighbours' states, so its weight in the filled states and at the Fermi level can be too high.", "These states are calculated without spin–orbit coupling, which would split Cs 5p and Os 5d.", "The remaining notes are on the crystal's structure and ground state.", "Few compounds of Pa have been made, so a missing competing phase is likelier than usual.", "Without a U, r²SCAN can turn an insulating oxide or halide with moments into a metal.", "The magnetic orders were compared without spin–orbit coupling, which is strong on Os, and can change which is lowest.", "r²SCAN can give a metal moments that are too large, or that the real one lacks, and can choose the wrong order."], "caution": "The crystal's structure or ground state is in some doubt; see the notes after the results.", "structure": {"cell": {"a": 7.975, "c": 18.932}, "sites": [["Cs", "6c", 0, 0, 0.3778], ["Pa", "9d", 0.5, 0, 0.5], ["Os", "3a", 0, 0, 0], ["O", "18h", 0.1119, 0.8881, 0.9443], ["O", "18h", 0.1277, 0.8723, 0.193]], "relaxed_in": "r²SCAN", "starting_structure": "a calculated one from the Alexandria database"}, "values": {"filled_shells": {"Cs 5p": {"electrons_per_atom": 6.0, "centre_eV": -8.18, "lower_mark_eV": -8.3, "upper_mark_eV": -8.1}, "Pa 6d": {"electrons_per_atom": 1.6, "centre_eV": -4.03, "lower_mark_eV": -6.2, "upper_mark_eV": -2.7}, "Pa 5f": {"electrons_per_atom": 1.5, "centre_eV": -2.84, "lower_mark_eV": -4.3, "upper_mark_eV": -1.6}, "Os 5d": {"electrons_per_atom": 4.7, "centre_eV": -6.43, "lower_mark_eV": -7.4, "upper_mark_eV": -2.7}, "O 2p": {"electrons_per_atom": 4.7, "centre_eV": -3.23, "lower_mark_eV": -5.8, "upper_mark_eV": -1.7}}, "states_at_the_fermi_level_per_eV_per_atom": 0.14, "mean_states_per_eV_per_atom_in_ranges_from_the_fermi_level": {"−1.5 to 0 eV": 0.17, "−0.3 to 0 eV": 0.18, "0 to 0.3 eV": 0.36, "0 to 1.5 eV": 0.19}, "shares_at_the_fermi_level_percent": {"O 2p": 43, "Os 5d": 42, "Pa 5f": 8, "Pa 6d": 3, "the rest": 3}, "states_at_the_fermi_level_per_eV_per_atom_of_its_element": {"Pa 6d": 0.028, "Pa 5f": 0.069, "Os 5d": 1.05, "O 2p": 0.088}}, "ground_state": {"method": "r²SCAN", "program": "our DFT code", "energy_above_hull_meV_per_atom": 50, "magnetic_order": "ferromagnetic", "kind_of_order_is_decided_in_this_method": false}, "notes_on_the_results": {"notes": ["Within 1.5 eV of the Fermi level the density of states, per eV and atom and averaged over about 0.1 eV, is highest (1.04) at the lower end of that range. Within 1.5 eV of the Fermi level it is lowest (0.000) at the upper end of that range.", "The remaining notes are on the crystal's structure and ground state.", "The magnetic order is undecided, since the lowest states are too close to rank with confidence. The spins lie 7.8 Å or more apart and hardly couple, so they would be paramagnetic at all but the lowest temperatures.", "A distortion to a lower symmetry strains the crystal by up to 0.2% and shifts atoms by up to 0.09 Å, which is averaged out in the structure that is given.", "The ground state's Fermi level lies about 0.3 eV above a gap of about 0.9 eV, with 1 electron between them for every 18 atoms.", "Spin–orbit coupling takes the ground state's density of states at the Fermi level from 0.14 to 0.27 per eV per atom."]}, "run_times": {"this_property": ["Our DFT code, r²SCAN single point with density of states (18 atoms, 6×6×6 k-mesh, 10×10×10 k-mesh for the density of states, spin-polarised): 3.7 min on 16 vCPUs (Intel Xeon)."]}}